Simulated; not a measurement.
{"material": "amorphous Si₄₀H₃₀N₃₀ at 1.985 g/cm³", "family": "covalent amorphous films", "design": {"base": "Si", "second": "H", "second_percent": 30, "third": "N", "third_percent": 30, "fourth": null, "fourth_percent": 0, "packing": 79}, "nominal_atomic_percent": {"H": 30.0, "N": 30.0, "Si": 40.0}, "method": "One cell of this glass, which learned potentials quenched from the melt and DFT then relaxed. One cell's values scatter about the glass's. Springs hindered gas molecules from forming while it was hot, and where there is Si they also hinder any O from bonding to C or H. The density is an input. So fast a quench leaves far more dangling bonds than a real film has, and the composition may really crystallise or unmix. VASP then calculated the cells in r²SCAN+rVV10 at one k-point, without spin. A cell counts as relaxed if no force is over 0.15 eV/Å. A learned potential proposes how the ions follow a strain or a field, and directions in which it slides are pinned. That can leave one cell's modulus a fifth too high. The moduli are Voigt's averages, an upper bound. Neighbours are counted within 0.4 Å of the sum of their covalent radii but not across four-membered rings, and their means are over the atoms other than hydrogen. The mean bond length averages each kind of bond's median, and leaves out bonds to hydrogen. The formation energy is from the elements' crystals and molecules, whose runs had their own cutoff and k-meshes, with no correction. The electrons' responses are plain r²SCAN's. The spectrum is of independent electrons on a finer mesh, with the empty bands raised by HSE06's shift. The index is at 633 nm, from ε∞ in a finite field, with that spectrum's dispersion. A defect's absorption can pull a cell's index below √ε∞.", "check_against_measurements": {"summary": "Against measurements on deposited films, at their measured densities, this method's mean error, and its root-mean-square error in a change, were: Young's modulus 15% high and 31% (9 cases, and 4 with no value); index 31% high and 76% (10 cases, and 7 with no value); dielectric constant κ 4% low and 23% (13 cases, and 1 with no value). Over amorphous materials of all sorts, they were 1% high and 2% for 50 bond lengths, and 1% high and 13% for 53 coordination numbers. The index did no better than predicting no change. No formation energy or thermal conductivity was compared.", "properties": {"Young's modulus": {"bar": "missed, with an error in a change of 31%, against a bar of 22% and 143% for predicting no change", "least_change_taken_as_resolved": "37%"}, "dielectric constant κ": {"bar": "missed, with an error in a change of 23%, against a bar of 15% and 40% for predicting no change", "least_change_taken_as_resolved": "27%"}, "mean bond length": {"bar": "missed, with an error in a change of 2.7% among films, against a bar of 2% and 22% for predicting no change", "least_change_taken_as_resolved": "4%"}, "mean coordination number": {"bar": "missed, with an error in a change of 13% (15% among films), against a bar of 10% and 69% for predicting no change", "least_change_taken_as_resolved": "17%"}}, "failed": {"refractive index": "an error in a change of 76%, against a bar of 3.5% and 18% for predicting no change"}}, "atoms_in_the_cell": {"H": 38, "N": 38, "Si": 51}, "density_g_per_cm3": 1.985, "youngs_modulus_gpa": 78.913, "mean_coordination": 3.528, "mean_bond_length_angstrom": 1.852, "formation_energy_ev_per_atom": -0.511, "pressure_gpa": -2.115, "bulk_modulus_gpa": 43.032, "shear_modulus_gpa": 33.036, "hse06_gap_between_levels_at_gamma_ev": 0.694, "failures": ["It gave no response to a field. Its gap in r²SCAN is under 0.25 eV, which is too narrow for a finite field."], "structure_from_the_learned_potential": {"cubic_cell_side_angstrom": 11.877, "positions_angstrom": {"H": [[11.381, 11.345, 5.875], [4.963, 3.323, 8.651], [10.875, 0.392, 8.388], [11.867, 5.514, 1.893], [11.206, 2.182, 9.801], [11.431, 8.36, 7.534], [5.086, 1.761, 0.589], [7.711, 6.304, 5.434], [3.476, 11.433, 3.208], [4.354, 2.84, 2.63], [2.686, 4.878, 9.949], [1.172, 1.155, 2.474], [8.534, 11.835, 2.31], [6.256, 11.009, 3.407], [6.802, 6.621, 7.691], [11.0, 0.02, 11.324], [1.896, 6.609, 1.392], [11.143, 0.272, 1.463], [5.166, 4.903, 10.346], [0.31, 10.265, 10.114], [0.96, 0.401, 9.062], [3.308, 0.491, 8.674], [1.704, 3.768, 1.942], [3.839, 2.829, 11.029], [5.579, 1.012, 9.03], [10.405, 8.59, 4.803], [11.403, 11.68, 3.743], [6.906, 0.093, 0.519], [8.608, 8.622, 1.597], [4.854, 9.753, 1.087], [8.968, 9.18, 5.956], [1.414, 8.487, 11.291], [1.228, 10.326, 7.17], [9.835, 6.271, 6.053], [2.881, 0.822, 0.094], [3.876, 6.028, 7.847], [7.987, 5.468, 8.786], [7.695, 8.161, 3.906]], "N": [[4.896, 0.523, 5.132], [5.788, 7.649, 9.877], [8.248, 8.277, 10.93], [8.941, 1.718, 0.423], [0.031, 4.71, 9.904], [8.465, 3.47, 4.199], [6.541, 10.092, 5.811], [9.564, 10.476, 9.711], [8.775, 11.495, 7.124], [9.807, 5.862, 3.452], [4.946, 8.41, 7.396], [9.854, 6.574, 0.6], [7.634, 0.808, 4.876], [0.975, 9.404, 4.746], [10.686, 9.314, 0.174], [7.022, 5.723, 3.015], [11.412, 3.171, 0.393], [5.91, 7.245, 0.755], [5.747, 4.264, 0.958], [10.983, 4.047, 5.364], [2.413, 7.536, 6.361], [2.018, 0.096, 5.295], [5.382, 7.398, 4.822], [3.785, 9.776, 5.223], [8.973, 4.192, 1.485], [6.81, 1.934, 2.413], [7.468, 5.625, 11.255], [10.523, 2.229, 2.937], [0.237, 6.624, 4.808], [7.696, 9.021, 8.218], [4.281, 5.955, 2.593], [3.109, 5.215, 5.12], [6.779, 2.877, 10.558], [11.409, 8.036, 2.495], [2.93, 7.952, 9.277], [8.699, 1.381, 9.348], [9.365, 3.891, 10.594], [2.806, 7.587, 3.73]], "Si": [[8.942, 8.888, 9.442], [10.01, 2.79, 1.38], [8.406, 2.299, 10.768], [1.243, 3.617, 0.543], [3.519, 11.435, 4.692], [10.09, 2.723, 4.606], [2.12, 1.315, 9.03], [3.068, 7.151, 2.096], [2.58, 2.07, 11.21], [6.363, 11.512, 4.795], [6.353, 7.902, 8.249], [3.504, 7.448, 7.677], [1.341, 7.606, 10.088], [1.46, 5.302, 10.71], [9.489, 11.855, 8.684], [11.081, 3.411, 10.601], [7.163, 2.311, 4.074], [0.062, 9.329, 1.429], [6.234, 4.379, 11.204], [4.525, 8.344, 0.766], [8.017, 9.954, 6.758], [11.125, 5.373, 8.463], [1.624, 6.032, 5.738], [9.037, 4.443, 8.8], [4.22, 8.142, 10.35], [2.486, 8.653, 5.002], [7.783, 0.858, 1.428], [10.763, 6.457, 2.113], [5.122, 2.273, 5.291], [10.911, 10.522, 10.816], [6.992, 6.928, 4.309], [0.307, 4.325, 6.686], [6.882, 7.244, 11.183], [11.088, 7.696, 8.825], [5.207, 8.941, 5.765], [8.836, 1.088, 6.089], [1.836, 2.733, 7.207], [10.644, 5.694, 4.949], [8.96, 5.177, 0.075], [8.499, 4.789, 3.053], [11.701, 8.221, 4.224], [11.619, 0.861, 2.74], [1.295, 1.732, 5.139], [0.86, 10.789, 5.81], [8.158, 2.432, 7.933], [9.351, 8.243, 0.385], [4.022, 6.419, 4.233], [5.444, 2.696, 1.65], [6.079, 2.406, 8.972], [5.774, 5.779, 1.804], [3.171, 3.445, 5.385]]}}, "structure_relaxed_by_dft": {"cubic_cell_side_angstrom": 11.877, "positions_angstrom": {"H": [[11.378, 11.347, 5.853], [4.958, 3.275, 8.678], [10.857, 0.418, 8.398], [0.008, 5.484, 1.879], [11.211, 2.193, 9.795], [11.492, 8.373, 7.566], [4.963, 1.741, 0.694], [7.759, 6.424, 5.42], [3.486, 11.341, 3.1], [4.511, 2.855, 2.816], [2.703, 4.784, 9.967], [1.15, 1.06, 2.434], [8.567, 11.782, 2.272], [6.318, 10.975, 3.371], [6.798, 6.597, 7.797], [11.045, 0.002, 11.31], [1.87, 6.565, 1.47], [11.05, 0.295, 1.423], [5.129, 4.897, 10.348], [0.323, 10.199, 10.08], [0.948, 0.371, 9.069], [3.302, 0.446, 8.662], [1.7, 3.724, 1.964], [3.865, 2.734, 11.052], [5.602, 0.949, 9.098], [10.387, 8.592, 4.772], [11.324, 11.653, 3.706], [6.929, 0.104, 0.455], [8.604, 8.63, 1.602], [4.872, 9.604, 1.383], [8.978, 9.231, 5.894], [1.361, 8.487, 11.359], [1.281, 10.374, 7.151], [9.805, 6.277, 6.073], [2.841, 0.748, 0.109], [3.822, 6.036, 7.911], [7.979, 5.456, 8.797], [7.664, 8.204, 3.79]], "N": [[4.872, 0.517, 5.005], [5.75, 7.75, 9.904], [8.251, 8.247, 10.917], [8.962, 1.732, 0.423], [0.043, 4.736, 9.965], [8.488, 3.456, 4.195], [6.525, 10.106, 5.812], [9.569, 10.465, 9.709], [8.749, 11.505, 7.136], [9.825, 5.852, 3.452], [4.946, 8.373, 7.372], [9.856, 6.575, 0.603], [7.627, 0.814, 4.886], [0.97, 9.388, 4.75], [10.685, 9.313, 0.173], [7.022, 5.714, 3.031], [11.426, 3.172, 0.401], [5.865, 7.202, 0.74], [5.756, 4.252, 0.979], [10.991, 4.066, 5.391], [2.415, 7.521, 6.377], [1.986, 0.081, 5.156], [5.386, 7.409, 4.796], [3.769, 9.773, 5.214], [8.977, 4.2, 1.485], [6.862, 1.907, 2.379], [7.454, 5.624, 11.243], [10.535, 2.229, 2.935], [0.226, 6.626, 4.82], [7.718, 8.997, 8.183], [4.281, 5.944, 2.605], [3.09, 5.19, 5.112], [6.772, 2.871, 10.593], [11.436, 8.019, 2.482], [2.898, 8.086, 9.276], [8.681, 1.374, 9.368], [9.367, 3.897, 10.595], [2.789, 7.552, 3.754]], "Si": [[8.938, 8.866, 9.433], [10.025, 2.804, 1.382], [8.408, 2.31, 10.781], [1.27, 3.595, 0.548], [3.484, 11.386, 4.583], [10.138, 2.725, 4.612], [2.125, 1.27, 9.053], [3.078, 7.158, 2.086], [2.579, 2.011, 11.235], [6.375, 11.49, 4.758], [6.322, 7.903, 8.308], [3.473, 7.475, 7.769], [1.455, 7.628, 10.124], [1.521, 5.306, 10.735], [9.474, 11.854, 8.701], [11.092, 3.415, 10.611], [7.217, 2.286, 4.028], [0.068, 9.322, 1.414], [6.213, 4.394, 11.206], [4.468, 8.355, 0.662], [8.015, 9.947, 6.747], [11.163, 5.401, 8.518], [1.632, 6.049, 5.738], [9.049, 4.447, 8.804], [4.301, 8.938, 10.198], [2.481, 8.626, 5.017], [7.825, 0.825, 1.388], [10.784, 6.436, 2.098], [4.993, 2.248, 4.945], [10.938, 10.497, 10.796], [6.997, 6.975, 4.276], [0.311, 4.336, 6.719], [6.8, 7.255, 11.155], [11.149, 7.733, 8.878], [5.192, 8.933, 5.771], [8.828, 1.085, 6.109], [1.765, 2.625, 7.19], [10.627, 5.711, 4.969], [8.94, 5.193, 0.073], [8.504, 4.799, 3.055], [11.699, 8.217, 4.217], [11.586, 0.831, 2.704], [1.287, 1.737, 5.067], [0.868, 10.79, 5.787], [8.141, 2.426, 7.966], [9.336, 8.243, 0.378], [4.022, 6.409, 4.236], [5.483, 2.698, 1.671], [6.065, 2.357, 9.033], [5.769, 5.799, 1.804], [3.11, 3.453, 5.455]]}}, "run_times": ["melt and quenches on learned NEPs in LAMMPS, and an anneal on PET-MAD-S 1.6, 6 runs (126 to 127 atoms): 2,890 to 9,506 s each on 4 vCPUs (AMD EPYC, Intel Xeon).", "r²SCAN+rVV10 relaxation in VASP, 6 runs (126 to 127 atoms): 734 to 2,472 s each on 16 vCPUs (AMD EPYC).", "r²SCAN response to a field in VASP, with no result, 2 runs: 153 to 175 s each on 16 vCPUs (AMD EPYC).", "r²SCAN+rVV10 elastic constants in VASP, 5 runs (126 to 127 atoms): 1,283 to 2,398 s each on 16 vCPUs (AMD EPYC).", "HSE06 levels in VASP, 4 runs (126 to 127 atoms): 137 to 212 s each on 16 vCPUs (AMD EPYC).", "r²SCAN optical spectrum in VASP, 4 runs (126 to 127 atoms): 814 to 1,282 s each on 16 vCPUs (AMD EPYC).", "r²SCAN response to a field in VASP, 2 runs (126 to 127 atoms): 1,982 to 3,988 s each on 16 vCPUs (AMD EPYC).", "r²SCAN+rVV10 force constants in VASP, 2 runs (126 to 127 atoms): 1,056 to 1,130 s each on 16 vCPUs (AMD EPYC).", "r²SCAN response to a field in VASP (again, by damped steps, as the Born charges had missed their sum rule) (127 atoms): 2,128 s on 16 vCPUs (AMD EPYC).", "r²SCAN+rVV10 elastic constants in VASP, with no result: 1,881 s on 16 vCPUs (AMD EPYC)."]}